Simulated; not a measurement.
{"formula": "V2Co3Pt3", "space_group": "Pmmm", "property": "magnetic ground state among collinear orders", "method": {"name": "r²SCAN", "program": "dft", "known_error": "On metals of V to Ni other than oxides and halides in our tests, it told rightly whether a magnet has a net moment or is an antiferromagnet in 82 of 96, made strong magnets' net moments 14% too large on average, and gave moments to 13 of 22 that have no magnetic order. Its competing phases and elements may have used any of our builds. Put on one zero, their energies agreed within 0.13 meV per atom in nine of ten, but about one magnetic run in fifty ended in another state."}, "notes": ["The moments are spins alone, and a site's is that within a sphere whose radius is about 0.4 of its atom's shortest bond.", "A label such as Co1 counts that element's sites, in the structure's order.", "The values with spin–orbit coupling rest on a further run, with no atom moved and the spins started along c. All the others leave it out.", "Moments that are too large can reverse the polarisation's sign, as they do in iron.", "r²SCAN puts the magnetic metals Cr, Fe and Co too low in energy beside many of their compounds, so one that has been made can seem unstable, most of all where that element is among its competing phases.", "In our tests r²SCAN made most magnetic metals' net moments too large, a few by over half. A weak moment can be several times too large, and even a large one may not be real."], "caution": "Some of these results are doubtful; see the notes after them.", "values": {"magnetic_order": "ferrimagnetic", "kind_of_order_is_decided_in_this_method": true, "net_moment_μB_per_formula_unit": 0.79, "magnetisation_T": 0.088, "site_moments_μB": {"V": -1.7, "Co1": 1.54, "Co2": 1.53, "Co3": 1.72, "Pt1": 0.12, "Pt2": 0.08}, "spin_polarisation_at_fermi_level_percent": -87, "with_spin_orbit": {"sizes_of_spin_moments_μB": {"V": 1.67, "Co": {"from": 1.52, "to": 1.71}}, "net_spin_moment_μB_per_formula_unit": 0.85}, "without_it_on_the_same_k_points": {"sizes_of_spin_moments_μB": {"V": 1.69, "Co": {"from": 1.54, "to": 1.73}}, "net_spin_moment_μB_per_formula_unit": 0.85}, "list_of_orders": [{"order": "the ground state's order (spins opposed in all of the Co1–V pairs at 2.58 Å, all of the Co2–V pairs at 2.59 Å, all of the Co3–V pairs at 2.71 Å and none of the V–V pairs at 3.56 Å)", "energy_meV_per_magnetic_atom": 0}, {"order": "spins opposed in half of the Co1–V pairs at 2.58 Å, all of the Co2–V pairs at 2.59 Å, all of the Co3–V pairs at 2.71 Å and none of the V–V pairs at 3.56 Å (0.3 μB on V)", "energy_meV_per_magnetic_atom": 53}, {"order": "spins opposed in half of the Co1–V pairs at 2.58 Å, half of the Co2–V pairs at 2.59 Å, half of the Co3–V pairs at 2.71 Å and all of the V–V pairs at 3.56 Å (1.0 μB on V)", "energy_meV_per_magnetic_atom": 69}]}, "structure": {"cell": {"a": 3.73, "b": 3.764, "c": 7.468}, "sites": [["V", "2q", 0, 0, 0.2385], ["Co", "1b", 0.5, 0, 0], ["Co", "1e", 0, 0.5, 0], ["Co", "1g", 0, 0.5, 0.5], ["Pt", "1d", 0.5, 0, 0.5], ["Pt", "2t", 0.5, 0.5, 0.2413]], "relaxed_in": "r²SCAN", "starting_structure": "a calculated one from the Alexandria database"}, "ground_state": {"method": "r²SCAN", "program": "dft", "energy_above_hull_meV_per_atom": 59}, "notes_on_the_results": {"notes": ["By their coarse meshes of k-points, the list's energies can be several meV off.", "The polarisation is averaged over about 0.1 eV, and is negative since it favours the minority spin.", "Spins are opposed in all of the Co1–V pairs at 2.58 Å and in all of the Co2–V pairs at 2.59 Å.", "This is the lowest state found from 28 collinear starts. The list's distances and energies, per V or Co atom, are from rougher runs with fewer k-points, on the structure relaxed from parallel spins. Some spins of a parallel start turned over by themselves, so there is no relaxed parallel state to compare with. The list leaves out further states, from +71 up."]}}